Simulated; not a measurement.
{"formula": "C4H16Cl2N2O10", "space_group": "P2_1/c", "property": "Bader charges", "method": {"name": "r²SCAN+rVV10, with Bader's analysis of the density", "program": "our DFT code", "known_error": "In our tests on over 100 crystals, our DFT code's and VASP's mean charges of an element differed by 0.01 e in the median, and by about 0.3 e at most, in perchlorates, where our DFT code's match a calculation with all the electrons."}, "notes": ["Sites are numbered by element in the order of the structure's list, and are given only where an element's atoms differ by 0.05 e or more.", "A Bader charge is not an oxidation state: in a salt it's usually smaller, and in an alloy it also counts how the atoms share the space.", "Our own script averages the atoms' charges, and gives any maximum of the density on a bond between two like atoms of a non-metal or metalloid to those atoms.", "The remaining notes are on the crystal's structure and ground state.", "In a crystal of molecules, the gap in r²SCAN+rVV10 was typically 35 to 45% narrower than by G₀W₀ in our tests."], "values": {"mean_charges_e": {"C": 0.28, "H": 0.34, "O": -1.09, "N": -1.12, "Cl": 3.31}, "charges_of_unlike_sites_e": {"H1": 0.51, "H2": 0.51, "H3": 0.09, "H4": 0.63, "H5": 0.1, "H6": 0.12, "H7": 0.11, "H8": 0.63, "O1": -1.05, "O2": -1.23, "O3": -1.06, "O4": -1.04, "O5": -1.06}, "mean_basin_volumes_Å3": {"C": 7.8, "H": 3.8, "O": 16.6, "N": 10.1, "Cl": 5.4}}, "structure": {"cell": {"a": 6.994, "b": 6.368, "c": 14.493, "beta": 114.81}, "sites": [["C", "4e", 0.1509, 0.05, 0.4594], ["C", "4e", 0.2024, 0.602, 0.0464], ["H", "4e", 0.0635, 0.2094, 0.0301], ["H", "4e", 0.0423, 0.6844, 0.5956], ["H", "4e", 0.0803, 0.5279, 0.8858], ["H", "4e", 0.1488, 0.1123, 0.1993], ["H", "4e", 0.27, 0.5222, 0.1197], ["H", "4e", 0.2911, 0.1338, 0.4656], ["H", "4e", 0.311, 0.7221, 0.0443], ["H", "4e", 0.3471, 0.0556, 0.18], ["O", "4e", 0.0806, 0.6809, 0.261], ["O", "4e", 0.1945, 0.069, 0.1476], ["O", "4e", 0.2527, 0.5133, 0.4206], ["O", "4e", 0.3779, 0.0364, 0.7935], ["O", "4e", 0.4201, 0.7069, 0.8753], ["N", "4e", 0.0047, 0.7068, 0.0378], ["Cl", "4e", 0.2837, 0.6131, 0.3384]], "relaxed_in": "r²SCAN+rVV10", "starting_structure": "a measured one from the Crystallography Open Database"}, "ground_state": {"method": "r²SCAN+rVV10", "program": "our DFT code", "energy_above_hull_meV_per_atom": 584, "magnetic_order": "none"}, "notes_on_the_results": {"notes": ["The remaining notes are on the crystal's structure and ground state.", "Its volume ends 7% smaller than in the measured structure from which it began. The calculation leaves out thermal and zero-point expansion."]}, "run_times": {"this_property": ["Our DFT code, r²SCAN+rVV10 single point with Bader charges (68 atoms, 64 k-points): 49 s on 16 vCPUs (Intel Xeon)."]}}